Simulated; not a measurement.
{"formula": "Rh2AuAl", "space_group": "P4/mmm", "property": "band gap", "method": {"name": "HSE06, without phonons or spin–orbit coupling", "program": "dft", "known_error": "In our tests HSE06 closed several narrow gaps, of up to 0.3 eV, and an optical one of 0.75 eV. A zero can also be false where the real crystal has a lower symmetry."}, "values": {"band_gap_eV": 0.0, "band_gap_with_spin_orbit_eV": null}, "structure": {"cell": {"a": 2.916, "c": 6.828}, "sites": [["Rh", "2g", 0, 0, 0.2863], ["Au", "1c", 0.5, 0.5, 0], ["Al", "1d", 0.5, 0.5, 0.5]], "relaxed_in": "r²SCAN", "starting_structure": "a calculated one from the Alexandria database"}, "ground_state": {"method": "r²SCAN", "program": "dft", "energy_above_hull_meV_per_atom": 89, "band_gap_eV": 0.0, "band_gap_with_spin_orbit_eV": 0.0, "magnetic_order": "none"}, "notes_on_the_results": {"notes": ["HSE06 with spin–orbit coupling wasn't run, since so plain a metal would have no gap with it either."]}, "run_times": {"this_property": ["HSE06 single point with band energies (4 atoms, 324 k-points, bands at 9 k-points): 13 s on 16 vCPUs (AMD EPYC)."]}}